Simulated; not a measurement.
{"formula": "BaDy2PdO5", "space_group": "P4/mbm", "property": "Seebeck coefficient against doping and temperature", "of": {"carriers": "holes"}, "method": {"name": "Boltzmann equation at a constant relaxation time, on HSE06's bands without spin–orbit coupling", "program": "Our DFT code and BoltzTraP2 26.3.1", "known_error": "In our only tests with gaps over 1 eV in r²SCAN, on three oxides and TiCoSb, whose gaps reach 2.2 eV, it fell short of all 14 measured coefficients, typically by a third. Those tests were with spin–orbit coupling. Our tests had bands that were fitted to HSE06's levels at fewer k-points."}, "notes": ["Each mass is that of one parabolic band with as many holes and the same conductivity or Seebeck coefficient.", "The values without an axis are for grains of all orientations side by side.", "While one sign of carrier conducts, the coefficient depends on how the relaxation time changes with energy, and not on its length. The second set of values has scattering in proportion to the density of states, which in doped crystals missed measurements by more, nearly always falling short, and sometimes had the wrong sign.", "Doping only moves the Fermi level in the static crystal's bands, which is crude at 10²¹ per cm³. Phonon drag and polarons are left out, and whether the crystal can be so doped or so heated isn't calculated.", "The remaining notes are on the crystal's structure and ground state.", "Dy is calculated as trivalent, with its 4f electrons held in the core, so their moment and levels are left out. Its PAW file is pslibrary's, regenerated with an added f projector that was set by agreement with VASP.", "The gap in r²SCAN is usually too narrow, but the 4f levels that are left out, above all Pr's and Tb's, can really lie inside a wide gap, and make the real one narrower still."], "caution": "Some of these results are doubtful; see the notes after them.", "values": {"net_doping_per_cm3": [1e+18, 1e+19, 1e+20, 1e+21], "seebeck_coefficient_microvolt_per_K": {"300 K": [713, 515, 327, 171], "600 K": [823, 624, 427, 234], "900 K": [858, 659, 461, 263]}, "seebeck_coefficient_with_scattering_by_density_of_states_microvolt_per_K": {"300 K": [589, 392, 206, 93], "600 K": [736, 538, 344, 175], "900 K": [806, 608, 411, 223]}, "seebeck_coefficient_by_axis_microvolt_per_K": {"a": {"300 K": [692, 495, 308, 168], "600 K": [820, 622, 424, 235], "900 K": [858, 659, 461, 264]}, "c": {"300 K": [752, 554, 359, 176], "600 K": [827, 629, 430, 233], "900 K": [857, 659, 460, 262]}}, "conductivity_over_relaxation_time_1e18_per_ohm_m_s": {"300 K": [0.01, 0.1, 1.0, 11], "600 K": [0.01, 0.1, 1.0, 10], "900 K": [0.0094, 0.094, 0.94, 9.2]}, "conductivity_over_relaxation_time_by_axis_1e18_per_ohm_m_s": {"a": {"300 K": [0.01, 0.1, 1.0, 9.3], "600 K": [0.0093, 0.093, 0.93, 9.1], "900 K": [0.0085, 0.085, 0.84, 8.3]}, "c": {"300 K": [0.011, 0.11, 1.1, 13], "600 K": [0.012, 0.12, 1.2, 12], "900 K": [0.011, 0.11, 1.1, 11]}}, "fermi_level_below_the_valence_band_top_eV": {"300 K": [-0.13, -0.07, -0.01, 0.07], "600 K": [-0.34, -0.22, -0.1, 0.03], "900 K": [-0.57, -0.4, -0.22, -0.03]}, "conductivity_mass_in_electron_masses": {"300 K": [2.7, 2.7, 2.7, 2.6], "600 K": [2.7, 2.7, 2.7, 2.8], "900 K": [3.0, 3.0, 3.0, 3.1]}, "seebeck_mass_in_electron_masses": {"300 K": [5.5, 5.5, 5.8, 7.4], "600 K": [6.4, 6.4, 6.4, 6.4], "900 K": [5.6, 5.6, 5.6, 5.4]}, "highest_power_factor_over_relaxation_time_1e10_W_per_m_K2_s": {"300 K": 31, "600 K": 56, "900 K": 64}, "doping_at_that_power_factor_per_cm3": {"300 K": 1e+21, "600 K": 1e+21, "900 K": 1e+21}, "seebeck_coefficient_at_that_power_factor_microvolt_per_K": {"300 K": 171, "600 K": 234, "900 K": 263}, "gap_of_these_bands_eV": 3.89}, "structure": {"cell": {"a": 6.512, "c": 5.855}, "sites": [["Ba", "2a", 0, 0, 0], ["Dy", "4h", 0.1731, 0.6731, 0.5], ["Pd", "2d", 0, 0.5, 0], ["O", "2b", 0, 0, 0.5], ["O", "8k", 0.3591, 0.8591, 0.259]], "relaxed_in": "r²SCAN", "starting_structure": "a measured one from the Crystallography Open Database"}, "ground_state": {"method": "r²SCAN", "program": "our DFT code", "energy_above_hull_meV_per_atom": 0, "magnetic_order_without_4f_moments": "none"}, "notes_on_the_results": {"notes": ["HSE06's levels were calculated at every k-point. A rough fit to them, from r²SCAN's bands, served only to choose the first of those k-points.", "The bands have a gap of 3.89 eV, against a gap of 2.51 eV in r²SCAN. The 4f electrons of Dy are held in the core. That leaves out their moments, which would scatter the carriers, and their levels, which may lie in the gap and trap them.", "Within 0.3 eV of their top, the valence bands have maxima at Z (one valley), at Z (one valley, shared by 2 bands, 0.07 eV lower), at M (one valley, 0.12 eV lower) and at M (one valley, shared by 2 bands, 0.15 eV lower). Valleys with a barrier of under 15 meV between them count as one. Where two bands cross, the interpolation can make the crossing look like a valley.", "These bands leave out spin–orbit coupling, which our DFT code can't give with the PAW files that we made to hold 4f in the core. It would change the coefficient wherever it splits or moves a band's edge. In VASP's r²SCAN, the bands have a gap of 2.48 eV with it, and a gap of 2.49 eV without.", "The sums count the calculated bands' states within 1.2 eV of the band edges, with BoltzTraP2's limit on the Fermi function's argument (fd._FD_XMAX) set to 60. For the second set, our script finds the mean squared velocity at each energy in bins of 0.005 meV, on up to eight randomly shifted k-meshes.", "BoltzTraP2 interpolated the bands from 114 k-points that symmetry leaves distinct, and misses further points near the edges by about 3 meV. As a check, the sums were repeated with those further points in the interpolation, with other random shifts. That changes the given tables of Seebeck coefficients and conductivities by 2% or less, with a coefficient's size taken as at least 86 μV/K and at most 500.", "The highest power factor is sought among the dopings of 10¹⁷ to 10²¹ per cm³ that give the coefficient the carriers' own sign, and leave the Fermi level within 0.5 eV of the gap. At 300, 600 and 900 K it is still rising at one of those limits."]}, "run_times": {"this_property": ["Our DFT code, r²SCAN single point with band energies, 4 runs (18 atoms, 36 k-points): from 18 s (bands at 8 k-points) to 27 s (bands at 26 k-points) on 4 vCPUs (Intel Xeon), summing to 84 s.", "Our DFT code, r²SCAN single point with band energies (18 atoms, 36 k-points, bands at 129 k-points): 10 s on 16 vCPUs (AMD EPYC).", "Gaussian-process model of a hybrid's correction to the bands, 4 runs: 1 to 3 s each on 4 vCPUs (AMD EPYC), summing to 8 s.", "Our DFT code, HSE06 single point with band energies, 4 runs (18 atoms, 3×3×3 k-mesh, light settings): from 2.9 min (bands at 18 k-points) to 26 min (bands at 156 k-points) on 16 vCPUs (Intel Xeon), summing to 36 min.", "BoltzTraP2, band interpolation and Boltzmann transport, 2 runs (18 atoms, 14 bands): 27 s (154 irreducible k-points) and 28 s (114 irreducible k-points) on 4 vCPUs (AMD EPYC).", "BoltzTraP2, band interpolation and search for valleys (18 atoms, 14 bands, 114 irreducible k-points): 3 s on 4 vCPUs (AMD EPYC).", "Together these used 9.9 vCPU-hours."]}}